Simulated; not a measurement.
{"formula": "SrSnTeO6", "space_group": "P312", "property": "point defect", "of": {"defect": "N on O's site"}, "method": {"name": "HSE06 supercell at one k-point, with the atoms held where r²SCAN left them after a search in PBEsol, and corrected for its size", "program": "VASP 6.6.1, with our DFT code for the band gap and the permittivities, and pydefect 0.10.1 for the correction", "known_error": "Only two deep acceptors' levels were checked, which were 0.06 and 0.13 eV deeper than measured."}, "notes": ["Charges from +1 to −1 were calculated, in a supercell of 72 atoms whose images lie 10.6 Å apart. There, at one mean-value k-point, away from Γ, VASP relaxed ten defect structures with PBEsol, and then, with r²SCAN, the best at each charge that the defect held. A relaxation stops, often at its first step in the second functional, once it is predicted to gain under 4 meV more in the first or 8 meV in the second, and that gain is counted. One that runs out of steps may have up to 50 meV left. The size correction (after Kumagai and Oba) uses a static permittivity of 7.1 to 9.5 by axis.", "VASP then ran HSE06 on three of the defect's structures and on the perfect cell, with the atoms held. Those are the states that were stable in r²SCAN or might become so, and the hybrid hasn't tested any other charge. The valence-band top is the perfect cell's highest level, moved by r²SCAN's step from its k-point to the true top, and the gap of 4.6 eV is HSE06's by our DFT code. These values leave out spin–orbit coupling, which hardly changes the ground state's gap.", "Each charge's spin was chosen at a k-point that splits degenerate levels, and in PBEsol unless another came close there, so a higher one may be the true one. Only the nearest neighbours are listed, so longer bonds may be left out.", "The remaining notes are on the crystal's structure and ground state.", "The gap in r²SCAN is typically 20 to 30% too narrow, by our tests."], "caution": "Some of these results are doubtful; see the notes after them.", "structure": {"cell": {"a": 5.319, "c": 5.368}, "sites": [["Sr", "1a", 0, 0, 0], ["Sn", "1d", "1/3", "2/3", 0.5], ["Te", "1f", "2/3", "1/3", 0.5], ["O", "6l", 0.3847, 0.0186, 0.705]], "relaxed_in": "r²SCAN", "starting_structure": "a calculated one, made by putting other elements into a structure from the Materials Project or the Crystallography Open Database and relaxing it with the learned potential PET-OMat"}, "values": {"host_band_gap_eV": 4.59, "stable_charges": [1, 0, -1], "transition_levels": [{"charges": "+1/0", "above_valence_band_eV": 1.14, "below_conduction_band_eV": 3.45}, {"charges": "0/-1", "above_valence_band_eV": 3.0, "below_conduction_band_eV": 1.59}]}, "ground_state": {"method": "r²SCAN", "program": "our DFT code", "energy_above_hull_meV_per_atom": 0, "magnetic_order": "none"}, "notes_on_the_results": {"notes": ["As the Fermi level rises through the gap, the defect's charge goes from +1 to 0, then −1. (+1/0) lies 1.14 eV above the valence-band top and 3.45 eV below the conduction-band bottom. (0/−1) lies 3.00 eV above the valence-band top and 1.59 eV below the conduction-band bottom.", "Counting from the valence-band top, the study from r²SCAN's energies, in the same gap, has (+1/0) at 1.21 eV; (0/−1) at 3.03 eV.", "At a charge of −1, it has 1 Te at 1.92 Å, 1 Sn at 2.04 Å and 1 Sr at 2.49 Å, where O had 1 Te at 1.94 Å, 1 Sn at 2.07 Å and 1 Sr at 2.55 Å. At a charge of 0, with one unpaired electron and 84% of the atoms' spin on one N, it has 1 Te at 2.01 Å, 1 Sn at 2.12 Å and 1 Sr at 2.59 Å, where O had 1 Te at 1.94 Å, 1 Sn at 2.07 Å and 1 Sr at 2.55 Å. At a charge of +1, with two unpaired electrons and 75% of the atoms' spin on one N, it has 1 Te at 2.06 Å, 1 Sn at 2.23 Å, 1 O at 2.48 Å and 1 Sr at 2.76 Å, where O had 1 Te at 1.94 Å, 1 Sn at 2.07 Å, 1 Sr at 2.55 Å and 1 O at 2.57 Å.", "HSE06 often makes so wide a gap too narrow, by a few tenths of an eV or, in the widest, by over 2 eV, so levels may lie further from one edge or both than is given, and one just inside the true gap may be missed."]}, "run_times": {"this_property": ["Our DFT code, r²SCAN single point (9 atoms, 81 k-points): 8 s on 4 vCPUs (AMD EPYC).", "Our DFT code, HSE06 single point with band energies (9 atoms, 4×4×4 k-mesh, bands at 1 k-point): 14 s on 16 vCPUs (Intel Xeon).", "Our DFT code, r²SCAN single point with band energies (9 atoms, 6×6×6 k-mesh, bands at 4 k-points): 16 s on 4 vCPUs (Intel Xeon Platinum 8259CL).", "Our DFT code, r²SCAN DFPT Γ-point phonons, permittivity and Born charges with their ground state (9 atoms, 81 k-points, further k-points of its own for the field's response): 53 s on 4 vCPUs (Intel Xeon 6975P-C).", "pydefect, finite-size charge corrections, 11 runs: 2 to 4 s each on 4 vCPUs (AMD EPYC), summing to 33 s.", "Its runs, timed or not, include those on the perfect crystal, and the semilocal search for the defect's structures."]}}